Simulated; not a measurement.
{"formula": "(NH4)2Co(H2P2O7)2·2H2O", "space_group": "P-1", "property": "band gap", "method": {"name": "HSE06, without phonons or spin–orbit coupling", "program": "dft", "known_error": "In our tests on 44 magnetic insulators of 3d metals, HSE06 missed the measured gap, mostly an edge of absorption, by 0.7 eV on average, and was usually too wide."}, "notes": ["Excitations within a partly filled d shell can absorb light far below this gap.", "Coordinates of k are in the reciprocal axes of the conventional cell.", "The remaining notes are on the crystal's structure and ground state.", "r²SCAN+U+rVV10 can choose the wrong magnetic order, or give one to a crystal that really has none."], "caution": "The crystal's structure or ground state is in some doubt; see the notes after the results.", "structure": {"cell": {"a": 6.951, "b": 7.195, "c": 7.746, "alpha": 79.55, "beta": 68.82, "gamma": 87.37}, "sites": [["N", "2i", 0.4229, 0.7887, 0.1951], ["H", "2i", 0.1066, 0.2096, 0.6613], ["H", "2i", 0.1237, 0.3427, 0.7997], ["H", "2i", 0.2476, 0.4755, 0.0411], ["H", "2i", 0.3235, 0.8946, 0.1762], ["H", "2i", 0.3633, 0.6608, 0.1951], ["H", "2i", 0.4411, 0.7843, 0.322], ["H", "2i", 0.4045, 0.2193, 0.4386], ["H", "2i", 0.4357, 0.1851, 0.9118], ["Co", "1a", 0, 0, 0], ["P", "2i", 0.146, 0.2341, 0.2718], ["P", "2i", 0.27, 0.7138, 0.7347], ["O", "2i", 0.0503, 0.2333, 0.7908], ["O", "2i", 0.0962, 0.7316, 0.6401], ["O", "2i", 0.1864, 0.1111, 0.124], ["O", "2i", 0.2095, 0.1572, 0.4359], ["O", "2i", 0.2454, 0.5171, 0.8501], ["O", "2i", 0.2532, 0.432, 0.1745], ["O", "2i", 0.262, 0.8735, 0.8369], ["O", "2i", 0.4648, 0.7303, 0.5503]], "relaxed_in": "r²SCAN+U+rVV10 (U = 2.3 eV on Co)", "starting_structure": "a measured one from the Crystallography Open Database"}, "values": {"band_gap_eV": 5.13, "gap_type": "direct", "valence_top_at": "zone-boundary point k = (0.5, 0.5, 0.5)", "conduction_bottom_at": "zone-boundary point k = (0.5, 0.5, 0.5)", "least_direct_gap_eV": 5.13, "sizes_of_the_largest_moments_within_atomic_spheres_μB": {"Co": 2.65}}, "ground_state": {"method": "r²SCAN+U+rVV10", "program": "dft", "energy_above_hull_meV_per_atom": 1, "band_gap_eV": 3.99, "magnetic_order": "ferromagnetic", "kind_of_order_is_decided_in_this_method": false}, "notes_on_the_results": {"notes": ["Both edges belong to the minority spin.", "The valence bands are as high at the zone-boundary point k = (0, 0.5, 0.5), to within 0.01 eV.", "The remaining notes are on the crystal's structure and ground state.", "Its volume ends 7% smaller than in the measured structure from which it began. The calculation leaves out thermal and zero-point expansion.", "The magnetic order is undecided, since the lowest states are too close to rank with confidence."]}, "run_times": {"this_property": ["HSE06 single point with band energies (39 atoms, 18 k-points, bands at 6 k-points, spin-polarised): 86 s on 16 vCPUs (AMD EPYC)."]}}